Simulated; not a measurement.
{"material": "amorphous SiO₂/largely crystalline HfO₂ with an oxide layer of 75% Mg and 25% Sc", "family": "dipole layers between amorphous silica and largely crystalline hafnia", "design": {"dopant": "Mg", "codopant": "Sc", "share": 25}, "added_cations_1e14_per_cm2": {"Mg": 5.44, "Sc": 1.81}, "method": "Learned potentials made this structure. NEP89 quenched the two films, and PET-MAD relaxed them, and then, with every mass set to 25 u, melted the middle of the stack at 5000 K, held it at 3200 K for 4.5 ps, cooled it to 1400 K in 9 ps and then to 100 K, and relaxed it. r²SCAN at 500 eV (PAW, Γ point, dipole correction) then relaxed it for up to 12 steps, towards 0.12 eV/Å. Atoms tagged 0 stayed where the potentials put them, and those tagged 2 moved as one body. The undoped stacks' and crystalline oxides' values were calculated beforehand in the DFT code, with the same PAW files. A threshold shift is the vacuum step of a blank, which is the same stack with a layer of HfO₂, less this stack's.", "check_against_measurements": "This method missed its check: for six elements, differences between mean shifts were 0.32 V off, where 0.25 was allowed and predicting no change gives 0.44. That supports a large change's direction, and not its size. The other quantities are unchecked. Measured with Sc alone, in other stacks: −0.05 V for a whole film of its oxide, with fixed charge taken out (Adachi et al., ECS Transactions 11(4), 157, 2007).", "limits": "There is no silicon channel, gate metal or fixed charge, and the layer was put at the interface by hand. The potentials have no explicit long-range electrostatics. PET-MAD's energies favour large dipoles more than r²SCAN's do, so it probably exaggerates differences between layers. The slab's free faces can set its gap. The melt's height is fixed by an assumed volume for each oxide, which the added thickness mostly repeats.", "note": "This is one small glass. Its step scatters from glass to glass by 0.6 to 1.2 V, depending on the layer, so only the mean of many is a prediction. A state's shares are as the DFT code divides it among the atoms, and another division would give other shares.", "zero_of_the_shifts": "The blank only adds HfO₂ to HfO₂, which should shift nothing, yet its vacuum step lies 0.26 ± 0.05 V from that of the stack with no layer, for an unknown cause. So the zero of these shifts is unsure by about that much, and those from the blank were mostly more negative than the measured ones.", "threshold_shift_of_all_cells_V": {"mean": -0.385, "standard_error": 0.079, "cells": 128, "mean_from_the_stack_with_no_layer": -0.121}, "r2SCAN": {"vacuum_step_hafnia_less_silica_eV": 0.235, "slab_gap_eV": 3.657, "highest_filled_state_shares": {"O": 0.95, "Si": 0.0, "Hf": 0.05, "Sc": 0.0, "Mg": 0.0}, "lowest_empty_state_shares": {"O": 0.66, "Si": 0.23, "Hf": 0.05, "Sc": 0.03, "Mg": 0.04}, "threshold_shift_V": -1.406, "largest_force_left_eV_per_angstrom": 0.084, "dopants": {"Mg": {"effective_coordination_number": 4.51, "oxygen_bond_angstrom": 2.049, "share_of_its_oxygens_on_Si": 0.48, "share_of_its_oxygens_on_Hf": 0.76}, "Sc": {"effective_coordination_number": 4.87, "oxygen_bond_angstrom": 2.044, "share_of_its_oxygens_on_Si": 0.25, "share_of_its_oxygens_on_Hf": 0.62}}, "Si_O_Si_bridges": 41, "oxygens_on_one_Si": 13, "O_O_bonds": 0}, "structure_from_the_learned_potentials": {"cell_angstrom": [10.5, 10.5, 28.0], "elements": "O O O O O Si Si O O O O O O O Si O O Si O O O Si Si Si Si O O Si O O O Si O Si O O O O O O O Si O O O Si O Si O O Si Si O O Si O Si O O Si Si O O O Si O Si O O Si O Si Hf Hf Hf Hf Hf O O O O Hf O O Hf O Hf Hf Hf O O O O Hf O Hf O O O O O O O O O O O O O O O Hf Hf O Hf O Hf O O O Hf O Hf O O O O Hf O Hf O Hf Hf Hf O O O O O O O O O Hf O O Sc Mg O O O Mg Sc Mg Mg O Mg O Mg O O", "tags": "11101111001111100001111010001011000001101101100001000001001011000110000121212121212221212211122211122221221121121221221211112211111121221221221111111111111111111", "positions_angstrom": [[3.107, 0.31, 13.197], [2.309, 7.455, 10.323], [1.573, 2.677, 9.94], [6.349, 4.383, 5.816], [6.86, 8.941, 9.404], [3.074, 6.256, 11.055], [2.935, 3.174, 10.631], [4.655, 6.554, 11.098], [3.03, 7.819, 6.168], [0.044, 4.913, 8.547], [0.013, 0.479, 9.625], [10.031, 5.571, 12.064], [8.382, 3.246, 12.244], [6.688, 5.076, 11.657], [1.894, 10.394, 12.145], [4.617, 9.996, 6.337], [5.6, 1.878, 5.822], [1.66, 4.864, 8.603], [2.139, 3.711, 7.571], [2.716, 4.825, 10.002], [7.223, 7.612, 11.626], [6.916, 3.474, 11.52], [2.466, 8.846, 9.504], [7.954, 4.515, 6.08], [6.263, 6.443, 10.919], [3.749, 8.804, 8.517], [10.024, 2.492, 7.502], [2.183, 3.877, 5.95], [6.679, 2.973, 9.972], [4.959, 3.397, 7.896], [1.103, 9.119, 12.799], [5.47, 7.699, 15.587], [3.728, 3.622, 5.52], [8.817, 10.15, 6.216], [9.662, 0.844, 5.485], [1.021, 2.878, 5.354], [1.15, 9.013, 8.515], [4.16, 2.336, 10.033], [6.522, 6.39, 9.329], [2.187, 6.271, 8.008], [5.994, 2.568, 12.478], [0.274, 1.811, 10.413], [5.723, 0.973, 8.295], [9.298, 8.781, 10.156], [2.531, 9.981, 10.669], [6.803, 7.678, 8.367], [1.872, 5.429, 5.541], [10.202, 9.527, 8.999], [5.679, 7.827, 7.198], [0.846, 1.171, 11.854], [5.149, 3.364, 6.268], [10.038, 2.383, 5.874], [9.385, 9.998, 7.718], [8.171, 4.303, 7.696], [5.798, 0.552, 6.713], [7.921, 2.514, 14.978], [9.48, 3.697, 8.444], [8.848, 3.365, 5.334], [0.196, 3.342, 13.492], [4.233, 8.568, 7.003], [7.762, 9.042, 10.796], [9.587, 2.903, 9.923], [7.244, 10.468, 6.333], [8.555, 5.945, 5.564], [9.135, 7.288, 6.283], [3.079, 3.278, 12.18], [5.45, 2.387, 9.06], [8.223, 7.359, 7.642], [0.26, 7.228, 6.461], [1.817, 6.752, 6.496], [8.934, 8.699, 5.482], [9.536, 4.33, 12.937], [0.671, 1.271, 22.23], [4.544, 5.034, 18.46], [3.265, 3.022, 21.145], [9.8, 8.16, 18.456], [8.513, 6.522, 21.121], [1.532, 5.918, 14.799], [2.149, 4.77, 20.849], [3.42, 6.706, 19.041], [7.394, 4.772, 20.837], [10.347, 5.539, 15.788], [4.636, 3.026, 22.618], [7.078, 10.016, 22.655], [5.93, 1.27, 22.241], [8.724, 10.076, 19.001], [3.266, 6.523, 21.142], [7.737, 2.978, 17.082], [8.511, 10.021, 21.12], [1.822, 3.019, 22.666], [4.509, 6.918, 16.652], [8.722, 4.846, 16.885], [3.362, 9.974, 18.844], [5.93, 4.771, 22.238], [9.88, 3.021, 22.596], [0.675, 4.769, 22.232], [0.578, 9.757, 18.362], [9.114, 1.335, 16.818], [6.0, 6.699, 18.776], [4.675, 1.278, 20.659], [4.676, 8.272, 20.658], [7.079, 6.522, 22.652], [1.821, 6.522, 22.658], [5.895, 9.884, 18.896], [7.395, 8.271, 20.834], [9.922, 1.275, 20.64], [6.423, 1.498, 17.466], [8.679, 2.765, 18.906], [9.923, 8.275, 20.642], [3.896, 2.994, 18.723], [6.256, 4.449, 17.506], [5.932, 8.269, 22.236], [7.364, 1.262, 13.497], [7.078, 3.023, 22.654], [0.674, 8.272, 22.229], [6.828, 6.856, 15.363], [3.264, 10.025, 21.141], [4.634, 10.025, 22.613], [2.981, 4.889, 17.172], [1.82, 10.022, 22.662], [4.138, 10.014, 14.899], [8.725, 6.544, 19.04], [4.802, 1.074, 18.501], [0.894, 0.395, 15.498], [9.881, 6.523, 22.596], [4.635, 6.523, 22.618], [8.271, 8.24, 17.164], [4.755, 8.268, 18.538], [2.738, 8.899, 16.013], [2.007, 10.358, 17.19], [9.818, 7.584, 14.376], [7.483, 6.296, 17.485], [8.512, 3.022, 21.122], [10.002, 1.193, 18.59], [2.147, 1.274, 20.846], [9.923, 4.77, 20.644], [0.594, 3.634, 16.138], [2.15, 8.275, 20.848], [4.673, 4.776, 20.659], [1.371, 1.736, 17.908], [9.879, 10.027, 22.595], [7.394, 1.271, 20.843], [3.147, 3.051, 14.841], [2.497, 3.058, 16.696], [7.561, 10.292, 11.763], [9.128, 0.389, 14.0], [10.074, 1.971, 15.088], [4.202, 2.174, 13.395], [5.612, 9.149, 16.414], [3.704, 0.979, 16.637], [5.621, 0.726, 14.275], [0.764, 6.889, 13.039], [10.418, 9.475, 14.406], [7.321, 10.055, 17.541], [2.482, 6.774, 16.433], [0.439, 6.965, 17.157], [8.111, 6.801, 13.815], [8.896, 5.058, 14.268], [2.087, 4.285, 13.659], [2.4, 5.917, 12.415], [4.784, 8.244, 14.222]]}, "structure_after_r2SCAN": {"cell_angstrom": [10.5, 10.5, 28.0], "elements": "O O O O O Si Si O O O O O O O Si O O Si O O O Si Si Si Si O O Si O O O Si O Si O O O O O O O Si O O O Si O Si O O Si Si O O Si O Si O O Si Si O O O Si O Si O O Si O Si Hf Hf Hf Hf Hf O O O O Hf O O Hf O Hf Hf Hf O O O O Hf O Hf O O O O O O O O O O O O O O O Hf Hf O Hf O Hf O O O Hf O Hf O O O O Hf O Hf O Hf Hf Hf O O O O O O O O O Hf O O Sc Mg O O O Mg Sc Mg Mg O Mg O Mg O O", "tags": "11101111001111100001111010001011000001101101100001000001001011000110000121212121212221212211122211122221221121121221221211112211111121221221221111111111111111111", "positions_angstrom": [[2.958, 0.309, 13.103], [2.28, 7.477, 10.316], [1.5, 2.73, 9.886], [6.349, 4.383, 5.816], [6.834, 8.956, 9.346], [3.009, 6.276, 11.078], [2.867, 3.178, 10.602], [4.588, 6.561, 11.079], [3.03, 7.819, 6.168], [0.044, 4.913, 8.547], [0.004, 0.491, 9.584], [10.001, 5.338, 11.834], [8.23, 3.165, 12.152], [6.584, 5.067, 11.635], [1.806, 10.409, 12.02], [4.617, 9.996, 6.337], [5.6, 1.878, 5.822], [1.66, 4.864, 8.603], [2.139, 3.711, 7.571], [2.697, 4.835, 9.992], [7.147, 7.603, 11.561], [6.769, 3.458, 11.506], [2.463, 8.858, 9.493], [7.954, 4.515, 6.08], [6.184, 6.432, 10.882], [3.749, 8.804, 8.517], [10.024, 2.492, 7.502], [2.183, 3.877, 5.95], [6.593, 2.968, 9.957], [4.959, 3.397, 7.896], [1.005, 9.115, 12.548], [5.047, 7.443, 15.286], [3.728, 3.622, 5.52], [8.817, 10.15, 6.216], [9.662, 0.844, 5.485], [1.021, 2.878, 5.354], [1.15, 9.013, 8.515], [4.064, 2.317, 9.978], [6.474, 6.385, 9.299], [2.187, 6.271, 8.008], [5.789, 2.558, 12.413], [0.22, 1.834, 10.368], [5.723, 0.973, 8.295], [9.26, 8.797, 10.145], [2.535, 10.057, 10.575], [6.803, 7.678, 8.367], [1.872, 5.429, 5.541], [10.202, 9.527, 8.999], [5.679, 7.827, 7.198], [0.784, 1.207, 11.792], [5.149, 3.364, 6.268], [10.038, 2.383, 5.874], [9.385, 9.998, 7.718], [8.171, 4.303, 7.696], [5.798, 0.552, 6.713], [7.617, 2.421, 14.791], [9.48, 3.697, 8.444], [8.848, 3.365, 5.334], [-0.009, 3.232, 13.449], [4.233, 8.568, 7.003], [7.704, 9.029, 10.744], [9.515, 2.888, 9.894], [7.244, 10.468, 6.333], [8.555, 5.945, 5.564], [9.135, 7.288, 6.283], [2.98, 3.261, 12.149], [5.385, 2.368, 9.056], [8.223, 7.359, 7.642], [0.26, 7.228, 6.461], [1.817, 6.752, 6.496], [8.934, 8.699, 5.482], [9.398, 4.228, 12.797], [0.156, 1.012, 21.952], [4.106, 4.8, 18.214], [2.751, 2.763, 20.868], [9.316, 7.892, 18.201], [7.999, 6.262, 20.844], [1.109, 5.744, 14.652], [1.635, 4.511, 20.572], [2.94, 6.488, 18.729], [6.88, 4.513, 20.56], [10.034, 5.156, 15.746], [4.122, 2.767, 22.341], [6.564, 9.757, 22.378], [5.416, 1.011, 21.964], [8.257, 9.81, 18.722], [2.752, 6.264, 20.865], [7.295, 2.729, 16.857], [7.997, 9.762, 20.843], [1.308, 2.76, 22.389], [4.11, 6.622, 16.332], [8.263, 4.605, 16.621], [2.917, 9.725, 18.61], [5.416, 4.512, 21.961], [9.366, 2.762, 22.319], [0.161, 4.51, 21.954], [0.098, 9.469, 18.025], [8.708, 1.076, 16.563], [5.526, 6.443, 18.509], [4.161, 1.019, 20.382], [4.162, 8.013, 20.381], [6.565, 6.262, 22.375], [1.307, 6.263, 22.381], [5.46, 9.61, 18.643], [6.881, 8.012, 20.557], [9.408, 1.016, 20.363], [6.001, 1.237, 17.216], [8.235, 2.509, 18.643], [9.409, 8.016, 20.364], [3.464, 2.732, 18.434], [5.795, 4.188, 17.234], [5.418, 8.01, 21.959], [7.084, 1.148, 13.348], [6.564, 2.764, 22.377], [0.16, 8.013, 21.952], [6.415, 6.615, 15.06], [2.75, 9.766, 20.864], [4.12, 9.766, 22.336], [2.515, 4.656, 16.989], [1.306, 9.763, 22.385], [3.844, 9.854, 14.755], [8.213, 6.286, 18.756], [4.405, 0.802, 18.283], [0.624, 0.269, 15.259], [9.367, 6.264, 22.319], [4.12, 6.264, 22.341], [7.836, 7.961, 16.862], [4.293, 8.016, 18.271], [2.395, 8.661, 15.822], [1.595, 10.096, 16.978], [9.488, 7.67, 13.858], [6.996, 6.036, 17.196], [7.998, 2.763, 20.844], [9.559, 0.911, 18.335], [1.633, 1.015, 20.569], [9.409, 4.511, 20.366], [0.238, 3.334, 16.092], [1.636, 8.016, 20.571], [4.159, 4.517, 20.382], [0.97, 1.434, 17.747], [9.364, 9.768, 22.318], [6.88, 1.012, 20.566], [2.876, 2.912, 14.774], [2.164, 2.774, 16.597], [7.371, 10.289, 11.636], [8.891, 0.364, 13.739], [9.77, 1.807, 14.936], [4.014, 2.098, 13.39], [5.228, 8.858, 16.182], [3.341, 0.71, 16.43], [5.391, 0.545, 14.164], [0.506, 6.718, 12.921], [10.187, 9.44, 14.025], [6.876, 9.772, 17.267], [2.069, 6.565, 16.288], [0.022, 6.675, 17.004], [7.83, 6.749, 13.675], [8.73, 5.045, 14.063], [1.874, 4.186, 13.588], [2.294, 5.896, 12.402], [4.4, 8.089, 13.951]]}, "run_times": ["melt and quench of 2 cells with the learned potential PET-MAD, 64 runs (161 atoms): 1,972 to 5,791 s each on 4 vCPUs (AMD EPYC, Intel Xeon).", "r²SCAN relaxation, 128 runs (161 atoms): 85 to 767 s each on 16 vCPUs (AMD EPYC, Intel Xeon).", "HSE06 single point, 4 runs (161 atoms): 411 to 1,130 s each on 16 vCPUs (AMD EPYC, Intel Xeon)."]}